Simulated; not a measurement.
{"material": "amorphous W₆₃Zr₂₉N₈", "family": "amorphous metals", "design": {"base": "W", "second": "Zr", "second_percent": 29, "third": "N", "third_percent": 8, "fourth": null, "fourth_percent": 0}, "nominal_atomic_percent": {"N": 8.0, "W": 63.0, "Zr": 29.0}, "method": "One cell of this glass, which learned potentials quenched from the melt and DFT then relaxed. One cell's values scatter about the glass's. Where there is nitrogen, springs keep its atoms from pairing while a cell is hot, so a real melt might lose that nitrogen as gas. So fast a quench leaves more disorder than a real glass has, and the composition may really crystallise or unmix. VASP then calculated the cells in r²SCAN at one k-point, without spin. A cell counts as relaxed if no force is over 0.15 eV/Å. For the moduli, our DFT code relaxed the atoms of this cell further, to a tolerance of 0.01 eV/Å, in r²SCAN at one k-point, at VASP's volume and with spin treated as in VASP. No atom moved by more than 0.03 Å. Our DFT code then relaxed the atoms again under each of six strains, at ±1%. A cell gives no moduli if an atom then moves by over 0.15 Å. One k-point is coarse for a metal, so a finer mesh could move the moduli either way. The moduli are Voigt's averages, an upper bound. Neighbours are counted within the mean of their solid-angle shells (but within 0.4 Å of the sum of their covalent radii for a pair with N), and their means are over the atoms. The mean bond length averages each kind of bond's median. The formation energy is from the elements' crystals and molecules, whose runs had their own cutoff and k-meshes, with no correction.", "check_against_measurements": {"summary": "Against measurements on amorphous metals, this method's mean error, and its root-mean-square error in a change, were: density 3% high and 9% (31 cases); Young's modulus 9% low and 17% (58 cases, and 2 with no value). Over amorphous materials of all sorts, they were 1% high and 2% for 50 bond lengths, and 1% high and 13% for 53 coordination numbers. No formation energy or thermal conductivity was compared. Magnetisations were compared almost only for alloys rich in Fe, Co and Ni. The spins start parallel, so a dilute alloy can keep a moment here and really be no ferromagnet, as Co₄₅Y₅₅ did, with 0.12 T. Moduli for which DFT relaxed the atoms under strain, as here, weren't compared with measurements. In those that were, a learned potential proposed how the atoms shift, which relaxes them less fully, and so gives stiffer values. So this record's method is probably further below measured moduli, on average, than that comparison shows.", "properties": {"density": {"bar": "missed, with an error in a change of 9%, against a bar of 5.5% and 80% for predicting no change", "least_change_taken_as_resolved": "10%"}, "Young's modulus": {"bar": "unchecked", "least_change_taken_as_resolved": "22%"}}}, "atoms_in_the_cell": {"N": 8, "W": 63, "Zr": 29}, "density_g_per_cm3": 13.595, "youngs_modulus_gpa": 134.966, "mean_coordination": 12.06, "mean_bond_length_angstrom": 2.938, "formation_energy_ev_per_atom": 0.123, "bulk_modulus_gpa": 185.004, "shear_modulus_gpa": 48.957, "failures": [], "structure_from_the_learned_potential": {"cubic_cell_side_angstrom": 12.056, "positions_angstrom": {"N": [[11.471, 0.542, 8.664], [1.075, 1.264, 11.004], [4.112, 3.688, 10.774], [2.554, 2.3, 6.895], [0.215, 7.043, 3.628], [3.76, 5.608, 8.886], [11.884, 4.581, 4.759], [2.373, 8.856, 2.685]], "W": [[4.38, 0.304, 9.659], [5.664, 5.688, 4.546], [6.908, 11.703, 7.422], [9.164, 6.761, 8.676], [0.568, 3.321, 10.72], [8.81, 1.484, 1.427], [7.468, 4.436, 8.922], [7.273, 3.891, 5.734], [10.202, 7.413, 11.06], [4.629, 0.944, 3.204], [7.079, 11.995, 3.073], [9.939, 4.04, 5.083], [8.584, 1.935, 7.151], [11.341, 5.383, 2.837], [11.041, 0.196, 1.639], [5.725, 10.16, 1.88], [9.769, 4.419, 7.535], [6.564, 5.786, 1.619], [6.473, 1.285, 5.329], [1.14, 8.647, 4.432], [3.895, 11.806, 0.848], [5.399, 5.275, 10.408], [8.165, 11.294, 0.11], [3.432, 9.244, 6.273], [7.571, 3.753, 0.125], [10.687, 8.742, 8.695], [5.573, 7.762, 6.314], [1.371, 10.906, 6.189], [3.982, 5.804, 1.882], [1.607, 7.075, 1.857], [1.056, 8.449, 7.433], [5.406, 5.302, 7.518], [8.968, 3.805, 2.627], [2.781, 10.409, 8.613], [11.118, 0.975, 11.239], [0.146, 10.725, 8.734], [5.244, 10.164, 11.052], [8.547, 1.898, 10.568], [1.492, 4.24, 1.461], [8.96, 1.591, 4.27], [8.151, 9.067, 7.028], [3.125, 3.164, 3.175], [8.672, 11.257, 5.509], [6.209, 0.904, 0.551], [7.914, 6.329, 6.426], [3.404, 8.874, 0.783], [7.729, 6.383, 11.053], [6.985, 11.958, 9.966], [11.991, 5.789, 0.047], [2.934, 2.053, 10.991], [10.848, 9.806, 6.202], [7.978, 8.532, 0.814], [10.816, 2.411, 8.805], [5.705, 10.451, 5.149], [5.555, 7.659, 12.006], [5.438, 9.846, 8.252], [6.114, 2.275, 7.881], [6.596, 7.375, 8.868], [5.811, 2.524, 10.428], [8.052, 9.168, 10.065], [9.374, 5.836, 0.987], [10.884, 3.245, 0.819], [11.837, 11.24, 4.125]], "Zr": [[4.169, 3.349, 5.678], [1.517, 1.382, 1.318], [0.975, 10.211, 1.674], [11.79, 2.564, 3.456], [10.629, 10.153, 11.483], [1.86, 1.313, 4.993], [6.345, 3.118, 3.053], [7.326, 8.746, 4.034], [9.94, 4.479, 10.513], [4.172, 7.945, 3.63], [3.783, 7.769, 9.32], [4.534, 3.295, 0.841], [8.566, 6.284, 3.681], [0.154, 5.936, 8.96], [1.889, 11.254, 11.091], [0.991, 8.339, 10.901], [4.053, 0.274, 6.674], [3.405, 3.485, 8.607], [9.507, 11.53, 8.714], [1.542, 1.133, 8.492], [10.92, 8.057, 1.987], [2.7, 5.515, 11.207], [0.659, 3.689, 6.606], [3.11, 10.763, 3.667], [1.82, 5.368, 4.209], [9.307, 10.511, 2.683], [11.129, 0.852, 6.334], [2.863, 6.324, 6.819], [11.18, 6.711, 5.776]]}}, "structure_relaxed_by_dft": {"cubic_cell_side_angstrom": 12.054, "positions_angstrom": {"N": [[11.457, 0.533, 8.757], [1.072, 1.263, 10.962], [4.076, 3.737, 10.769], [2.585, 2.312, 6.841], [0.254, 7.001, 3.625], [3.664, 5.651, 8.817], [11.873, 4.506, 4.739], [2.42, 8.839, 2.698]], "W": [[4.39, 0.337, 9.591], [5.8, 5.792, 4.567], [6.85, 11.808, 7.333], [9.166, 6.79, 8.657], [0.553, 3.307, 10.73], [8.793, 1.494, 1.381], [7.479, 4.474, 8.882], [7.294, 3.929, 5.763], [10.182, 7.437, 11.088], [4.734, 0.857, 3.215], [7.152, 11.973, 3.046], [9.901, 4.06, 5.069], [8.607, 2.003, 7.196], [11.351, 5.354, 2.801], [11.055, 0.176, 1.668], [5.752, 10.184, 1.746], [9.824, 4.465, 7.554], [6.453, 5.786, 1.609], [6.492, 1.342, 5.272], [1.135, 8.649, 4.425], [3.887, 11.822, 0.957], [5.373, 5.253, 10.245], [8.205, 11.287, 0.012], [3.4, 9.28, 6.288], [7.562, 3.74, 0.103], [10.658, 8.748, 8.744], [5.558, 7.834, 6.324], [1.312, 10.886, 6.241], [4.01, 5.412, 2.451], [1.686, 7.037, 1.884], [1.039, 8.436, 7.479], [5.418, 5.351, 7.44], [8.959, 3.828, 2.575], [2.765, 10.391, 8.62], [11.083, 0.948, 11.255], [0.12, 10.723, 8.774], [5.424, 10.085, 11.022], [8.526, 1.907, 10.497], [1.469, 4.194, 1.467], [8.934, 1.631, 4.234], [8.014, 9.159, 7.172], [3.031, 2.885, 3.086], [8.701, 11.297, 5.542], [6.291, 0.909, 0.514], [7.933, 6.409, 6.408], [3.406, 8.895, 0.763], [7.68, 6.368, 11.023], [6.93, 12.001, 9.897], [12.026, 5.784, 0.039], [2.946, 2.061, 10.926], [10.769, 9.727, 6.227], [7.894, 8.544, 0.886], [10.892, 2.434, 8.773], [5.691, 10.47, 5.198], [5.533, 7.634, 12.012], [5.397, 9.946, 8.244], [6.105, 2.339, 7.851], [6.57, 7.408, 8.854], [5.786, 2.542, 10.39], [7.988, 9.158, 10.169], [9.379, 5.844, 0.946], [10.872, 3.238, 0.747], [11.782, 11.044, 4.204]], "Zr": [[4.154, 3.405, 5.554], [1.417, 1.327, 1.214], [1.027, 10.203, 1.65], [11.729, 2.539, 3.445], [10.659, 10.156, 11.539], [1.809, 1.264, 5.033], [6.346, 3.14, 3.028], [7.426, 8.767, 4.159], [9.923, 4.513, 10.462], [4.236, 7.993, 3.604], [3.727, 7.743, 9.328], [4.52, 3.225, 0.817], [8.596, 6.317, 3.636], [0.235, 5.941, 8.981], [1.974, 11.248, 11.067], [1.003, 8.347, 10.974], [4.02, 0.316, 6.644], [3.346, 3.539, 8.564], [9.461, 11.556, 8.796], [1.551, 1.119, 8.458], [11.003, 8.06, 2.032], [2.773, 5.621, 11.377], [0.669, 3.648, 6.574], [3.062, 10.751, 3.699], [1.775, 5.302, 4.185], [9.346, 10.488, 2.626], [11.089, 0.81, 6.392], [2.83, 6.311, 6.754], [11.291, 6.654, 5.772]]}}, "run_times": ["tight r²SCAN relaxation in our DFT code, 6 runs (100 atoms): 53 to 212 s each on 16 vCPUs (AMD EPYC, Intel Xeon).", "r²SCAN relaxations in our DFT code at a strain of each sign, 24 runs (100 atoms): 76 to 304 s each on 16 vCPUs (AMD EPYC, Intel Xeon)."]}